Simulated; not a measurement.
{"formula": "AgCu2AsS4", "space_group": "I-42m", "property": "point defect", "of": {"defect": "Ce on Ag's site"}, "method": {"name": "r²SCAN supercell at one k-point, searched from several starting structures in PBEsol, corrected for its size, and set against HSE06's band edges", "program": "VASP 6.6.1, with our DFT code for the band edges and the permittivity, and pydefect 0.10.1 for the correction", "known_error": "Levels of a 4f shell weren't checked against measurement, but in r²SCAN Eu's lay 1.1 and 2.9 eV nearer the valence band, in two crystals, than an empirical model of spectra puts them; formation energies were 0.5 eV off for Schottky and Frenkel pairs, nearly all in halides, and a like calculation of neutral oxygen vacancies was 0.8 eV off."}, "notes": ["Charges from +3 to −3 were calculated, in a supercell of 48 atoms whose images lie 10.1 Å apart. There, at one mean-value k-point, away from Γ, VASP relaxed 23 defect structures with PBEsol, and then, with r²SCAN, the best at each charge that the defect held. A relaxation stops, often at its first step in the second functional, once it is predicted to gain under 4 meV more in the first or 8 meV in the second, and that gain is counted. One that runs out of steps may have up to 50 meV left. The size correction (after Kumagai and Oba) uses a static permittivity of 12.1 to 13.4 by axis, from our DFT code's perturbation theory with r²SCAN. That functional gives this crystal a direct gap of only 0.41 eV, so the permittivity is a rough one, from a coarse k-mesh that avoids the points of high symmetry.", "Only the nearest neighbours are listed, so longer bonds may be left out.", "The remaining notes are on the crystal's structure and ground state.", "r²SCAN puts Cu's and Ag's filled d levels too high, so such a compound's gap is typically 0.6 to 1.1 eV too narrow, and can close."], "caution": "Some of these results are doubtful; see the notes after them.", "values": {"stable_charges": null, "transition_levels": null, "formation_energy_with_fermi_level_at_valence_band_top_eV": null, "formation_energy_with_fermi_level_in_mid_gap_eV": null}, "structure": {"cell": {"a": 5.53, "c": 10.172}, "sites": [["Ag", "2a", 0, 0, 0], ["Cu", "4d", 0, 0.5, 0.25], ["As", "2b", 0, 0, 0.5], ["S", "8i", 0.2265, 0.2265, 0.3661]], "relaxed_in": "r²SCAN", "starting_structure": "a calculated one from the Alexandria database"}, "ground_state": {"method": "r²SCAN", "program": "our DFT code", "energy_above_hull_meV_per_atom": 21, "magnetic_order": "none"}, "notes_on_the_results": {"notes": ["The band edges are HSE06's, by our DFT code, 1.2 eV apart. Aligned by the mean electrostatic potential, HSE06's valence-band top lies 0.59 eV below r²SCAN's, and its conduction-band bottom 0.19 eV above r²SCAN's, whose gap is 0.42 eV with the supercell's settings. Unless it is said below, a deep level stays put while those edges move, so its depth changes by that edge's shift.", "The defect's levels aren't settled, since at a charge of −1 a run didn't finish or didn't settle, and at a charge of −2 and −3 the whole cell rearranged. Started from the same rearrangement, the perfect supercell gains nothing that matters in PBEsol, so the rearrangement is the defect's own, and reaches too far for this cell.", "The study goes on without counting those runs of the defect, so none of the numbers below is settled. That leaves no calculated state at a charge of −2 and −3, though one there may be stable. It may lie far lower, so any formation energy below may be far too high, and any charge beyond those that were calculated is a guess. As the Fermi level rises through the gap, the defect's charge goes from +2 to −1. (+2/−1) lies 0.65 eV above the valence-band top and 0.55 eV below the conduction-band bottom. It takes more than one electron at once (negative U), and there the charge +1 lies 0.17 eV higher and 0 lies 0.26 eV higher with its electron self-trapped (and its self-interaction taken out).", "At a charge of +2, with one unpaired electron and 94% of the atoms' spin on one Ce, it has 6 S at 2.72 to 3.25 Å, where Ag had 4 S at 2.54 Å, and lies 0.8 Å off the site. At a charge of −1, it has 6 S at 2.64 to 2.90 Å and 1 Cu at 3.19 Å, where Ag had 4 S at 2.54 Å, and lies 1.1 Å off the site, and 3 S atoms have moved 0.6 to 0.8 Å off their sites.", "Formation energy, not settled: 2.66 eV with the Fermi level in mid-gap (1.46 eV at the valence-band top and 2.20 eV at the conduction-band bottom), under the conditions of growth that favour the defect most, with chemical potentials, counted from the elements at 0 K, of −6.24 eV for Ce and −0.22 eV for Ag, in equilibrium with solid AgS₂ (structure by analogy), solid Ag₇AsS₆ from the Materials Project, solid Ag₃AsS₄ from the Materials Project and solid CeS₃ (structure by analogy). These energies put the crystal 21 meV per atom above its competing phases of other formulas, which is within the functional's error, so it is taken as level with them, which narrows the chemical potentials' range or fixes them.", "At a charge of +1 the defect can capture a hole from the valence-band top, which frees 0.81 eV. Its luminescence isn't settled, since with the atoms held the charge of +2 didn't stay on the defect, so these numbers are only for information. The atoms then move, by 6.5 amu^½ Å in mass-weighted distance, and give 0.60 eV to phonons, so the emission peaks at 0.21 eV. By the forces that set off that motion, the phonons' mean energy is 12 meV, and so the Huang–Rhys factor is 49. That makes the band 0.20 eV wide at half its height in the cold, and 0.42 eV at 300 K. The two states' parabolas cross 0.02 eV up, which is the classical barrier to capture without light. Any error in HSE06's gap passes into these energies. This capture is at the level (+2/+1), 0.81 eV above the valence-band top and 0.38 eV below the conduction-band bottom. That isn't among the levels above, since the state at a charge of +1 misses being stable by 0.17 eV where it comes nearest. In that state, it has 6 S at 2.62 to 3.09 Å, where Ag had 4 S at 2.54 Å, and lies 1.0 Å off the site.", "At a charge of −1 and −3 at least one starting structure didn't settle, or rearranged the whole cell, and is left out. Where Ce has a partly filled d or f shell, its levels are less sure, since r²SCAN misplaces such a shell. Spin–orbit coupling is left out, though it is strong in the f shell of Ce.", "These further numbers aren't settled. States at a charge of −2 and −3 aren't counted, since the whole cell rearranged. If they are counted, then by r²SCAN's own states, at +3, +2, +1, −1, −2 and −3, without the trapped one, (−1/−3) lies 0.38 eV below the conduction-band bottom, and the uncounted state at a charge of −2 misses being stable by 0.35 eV."]}, "run_times": {"this_property": ["Our DFT code, r²SCAN single point (8 atoms, 75 k-points): 4 s on 4 vCPUs (AMD EPYC 9R45).", "Our DFT code, HSE06 single point with band energies (8 atoms, 5×5×5 k-mesh, bands at 1 k-point): 59 s on 16 vCPUs (AMD EPYC).", "Our DFT code, r²SCAN single point with band energies (8 atoms, 147 k-points, bands at 4 k-points): 10 s on 4 vCPUs (AMD EPYC).", "Our DFT code, r²SCAN DFPT permittivity and Born charges with their ground state (8 atoms, 75 k-points): 13 min on 4 vCPUs (Intel Xeon Platinum 8488C).", "Our DFT code, r²SCAN DFPT Γ-point phonons with their ground state (8 atoms, 75 k-points): 22 min on 4 vCPUs (Intel Xeon 6975P-C).", "pydefect, finite-size charge corrections, 29 runs: 1 to 3 s each on 4 vCPUs, summing to 70 s.", "Its runs, timed or not, include those on the perfect crystal, and any on an element, but not those behind its hull of competing phases."]}}